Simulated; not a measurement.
{"formula": "CuHgPO4", "space_group": "C2/m", "property": "effective masses", "method": {"name": "r²SCAN without spin–orbit coupling or phonons, as the bare bands' conductivity masses, averaged over each edge's carriers at 300 K", "program": "The DFT code and BoltzTraP2 26.3.1"}, "notes": ["A carrier's mass is the harmonic mean over directions.", "The distance to the next band is the least at one k-point, among the states within 0.1 eV of the edge.", "The masses are averaged over magnetic domains.", "The moments are held in their order, which a real crystal may have lost at 300 K. Another order, even of nearly the same energy, can halve or double a heavy mass.", "The remaining notes are on the crystal's structure and ground state.", "r²SCAN binds monovalent Cu in oxides too weakly against divalent Cu and the metal, by about 0.1 eV for each Cu atom in our test against measurement. So it makes Cu₂O unstable against CuO and Cu, though the real one is stable.", "r²SCAN can choose the wrong magnetic order, or give one to a crystal that really has none."], "caution": "Some of these results are doubtful; see the notes after them.", "structure": {"cell": {"a": 8.45, "b": 6.129, "c": 8.205, "beta": 114.79}, "sites": [["Cu", "4i", 0.1502, 0, 0.1711], ["Hg", "4i", 0.4438, 0, 0.6214], ["P", "4i", 0.2323, 0, 0.8429], ["O", "4i", 0.0336, 0, 0.7484], ["O", "4i", 0.2993, 0, 0.0478], ["O", "8j", 0.189, 0.3059, 0.2224]], "relaxed_in": "r²SCAN", "starting_structure": "a calculated one from the Alexandria database"}, "values": {"electron_mass_mₑ": 5.0, "electron_masses_by_direction_mₑ": {"along b": 3.3, "at 5° from a": 3.7, "at 5° from the normal to the ab plane": 40}, "electron_density_of_states_mass_mₑ": 6.5, "effective_density_of_conduction_states_at_300_K_per_cm3": 4.1e+20, "distance_to_the_next_conduction_band_of_its_spin_eV": 0.01, "hole_mass_mₑ": 4.0, "hole_masses_by_direction_mₑ": {"along b": 1.7, "at 4° from a": 7.1, "at 4° from the normal to the ab plane": 42}, "hole_density_of_states_mass_mₑ": 6.1, "effective_density_of_valence_states_at_300_K_per_cm3": 3.7e+20, "distance_to_the_next_valence_band_of_its_spin_eV": 0.07}, "ground_state": {"method": "r²SCAN", "program": "dft", "energy_above_hull_meV_per_atom": 21, "magnetic_order": "antiferromagnetic"}, "notes_on_the_results": {"notes": ["The gap of these bands, 1.57 eV, is well under HSE06's, 3.78, but HSE06 can overstate the gaps of such compounds, so either may be the nearer.", "The magnetic cell is twice as large as the crystal's primitive cell. That folds the bands, so the next band can be the same one, brought from another wavevector.", "The remaining notes are on the crystal's structure and ground state.", "Without a U, the gap in r²SCAN of a compound with moments on an open d shell can be several times too narrow."], "on_the_method": {"known_error": "We have no test on magnets or on bands as narrow as its electrons' and holes', whose masses depend strongly on the functional, and whose real carriers often hop as small polarons."}}, "run_times": {"this_property": ["r²SCAN single point with band energies, 6 runs (28 atoms, 96 k-points, spin-polarised): from 41 s (bands at 1 k-point) to 4.3 min (bands at 307 k-points) on 16 vCPUs, summing to 14 min.", "BoltzTraP2, band interpolation and Boltzmann transport (28 atoms, 14 bands, 604 irreducible k-points): 8 s on 4 vCPUs (AMD EPYC).", "Together these used 3.7 vCPU-hours."]}}